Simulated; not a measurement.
{"formula": "BaSb2B4O12", "space_group": "C2/c", "property": "Bader charges", "method": {"name": "r²SCAN, with Bader's analysis of the density", "program": "our DFT code", "known_error": "In our tests on over 100 crystals, our DFT code's and VASP's mean charges of an element differed by 0.01 e in the median, and by about 0.3 e at most, in perchlorates, where our DFT code's match a calculation with all the electrons."}, "notes": ["Sites are numbered by element in the order of the structure's list, and are given only where an element's atoms differ by 0.05 e or more.", "A Bader charge is not an oxidation state: in a salt it's usually smaller, and in an alloy it also counts how the atoms share the space.", "Our own script averages the atoms' charges, and gives any maximum of the density on a bond between two like atoms of a non-metal or metalloid to those atoms.", "The values leave out spin–orbit coupling.", "The remaining notes are on the crystal's structure and ground state.", "The gap in r²SCAN is typically 20 to 30% too narrow, by our tests."], "structure": {"cell": {"a": 6.982, "b": 11.857, "c": 11.108, "beta": 102.64}, "sites": [["Ba", "4e", 0, 0.5339, 0.25], ["Sb", "4c", 0.25, 0.25, 0], ["Sb", "4e", 0, 0.1924, 0.25], ["B", "8f", 0.1175, 0.0273, 0.8915], ["B", "8f", 0.1482, 0.1719, 0.6203], ["O", "8f", 0.0279, 0.2617, 0.5872], ["O", "8f", 0.0768, 0.0621, 0.6232], ["O", "8f", 0.1531, 0.3186, 0.3423], ["O", "8f", 0.1627, 0.0768, 0.3543], ["O", "8f", 0.1939, 0.1824, 0.1486], ["O", "8f", 0.2255, 0.4049, 0.0624]], "relaxed_in": "r²SCAN", "starting_structure": "a measured one from the Crystallography Open Database"}, "values": {"mean_charges_e": {"Ba": 1.73, "Sb": 3.18, "B": 2.43, "O": -1.48}, "charges_of_unlike_sites_e": {"O1": -1.48, "O2": -1.65, "O3": -1.48, "O4": -1.49, "O5": -1.31, "O6": -1.48}, "mean_basin_volumes_Å3": {"Ba": 25.0, "Sb": 8.6, "B": 1.5, "O": 14.7}}, "ground_state": {"method": "r²SCAN", "program": "our DFT code", "energy_above_hull_meV_per_atom": 0, "magnetic_order": "none"}, "run_times": {"this_property": ["Our DFT code, r²SCAN single point with Bader charges (38 atoms, 96 k-points): 28 s on 16 vCPUs (AMD EPYC)."]}}